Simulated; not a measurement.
{"formula": "Cs2PaBr5Cl", "space_group": "I4mm", "property": "magnetic ground state among collinear orders", "method": {"name": "r²SCAN+rVV10", "program": "dft", "known_error": "On compounds of Ce, Yb and the actinides in our tests, it told rightly whether a magnet has a net moment or is an antiferromagnet in 29 of 41, and gave moments to 30 of 43 that have no magnetic order. Its competing phases and elements may have used any of our builds. Put on one zero, their energies agreed within 0.13 meV per atom in nine of ten, but about one magnetic run in fifty ended in another state."}, "notes": ["The moments are spins alone, and a site's is that within a sphere whose radius is about 0.4 of its atom's shortest bond.", "The values with spin–orbit coupling rest on a further run, with no atom moved and the spins started along c. All the others leave it out.", "Few compounds of Pa have been made, so a missing competing phase is likelier than usual.", "A partly filled 5f shell has several states in r²SCAN, and a calculation can end in one that is up to 0.1 eV per atom above the lowest, with another gap and another ranking of the magnetic orders.", "The moments on protactinium are the spins alone, without the orbital moment, which opposes the spin and is usually as large or larger. The real moments on protactinium, and their order, may be quite different, or they may vanish.", "r²SCAN puts the filled 5f levels of protactinium too high and the empty ones too low, so the real gap may be much wider than r²SCAN's, as it was by 1.5 to 2 eV in our tests of three dioxides.", "With spin–orbit coupling a gap in r²SCAN+rVV10 is usually too narrow, so it needn't be nearer the real one than the gap without."], "caution": "Some of these results are doubtful; see the notes after them.", "structure": {"cell": {"a": 7.785, "c": 10.9}, "sites": [["Cs", "4b", 0, 0.5, 0], ["Pa", "2a", 0, 0, 0.2478], ["Br", "2a", 0, 0, 0.5042], ["Br", "8c", 0.2541, 0.2541, 0.2509], ["Cl", "2a", 0, 0, 0.0069]], "relaxed_in": "r²SCAN+rVV10", "starting_structure": "a calculated one from the Alexandria database"}, "values": {"magnetic_order": "ferromagnetic", "kind_of_order_is_decided_in_this_method": false, "net_moment_μB_per_formula_unit": 1.0, "magnetisation_T": 0.035, "site_moments_μB": {"Pa": 0.93}, "with_spin_orbit": {"sizes_of_spin_moments_μB": {"Pa": 0.86}, "net_spin_moment_μB_per_formula_unit": 0.94}, "without_it_on_the_same_k_points": {"sizes_of_spin_moments_μB": {"Pa": 0.93}, "net_spin_moment_μB_per_formula_unit": 1.0}, "list_of_orders": [{"order": "spins opposed in half of the Pa–Pa pairs at 7.75 Å", "energy_meV_per_magnetic_atom": -0.2}, {"order": "spins opposed in all of the Pa–Pa pairs at 7.75 Å", "energy_meV_per_magnetic_atom": -0.2}, {"order": "parallel spins", "energy_meV_per_magnetic_atom": 0}, {"order": "no moments", "energy_meV_per_magnetic_atom": 601}]}, "ground_state": {"method": "r²SCAN+rVV10", "program": "dft", "energy_above_hull_meV_per_atom": 3}, "notes_on_the_results": {"notes": ["By their coarse meshes of k-points, the list's energies can be several meV off.", "The magnetic order is undecided, since the lowest states are too close to rank with confidence. One of them has opposed spins and no net moment, and the values are for another. The spins lie 7.7 Å or more apart and hardly couple, so they would be paramagnetic at all but the lowest temperatures.", "No state is clearly lower than this one, of those found from four collinear starts. The list's distances and energies, per Pa, are from rougher runs with fewer k-points, on the structure relaxed from parallel spins. With the full k-points, and relaxed only where that promised a gain, the best other state lies 0.2 meV per Pa lower. That is so slight that parallel spins are shown by convention. The gap depends on the order: in r²SCAN+rVV10 and on the same k-points, another state, with opposed spins and no net moment, has a gap that is 0.06 eV wider. In the list, the state at +601 is a metal."]}}